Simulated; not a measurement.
{"formula": "SnGeTe2", "space_group": "R3m", "property": "Raman spectrum", "method": {"name": "harmonic modes at Γ, from force constants by displacements in r²SCAN+rVV10, and Born charges and Raman tensors by perturbation theory in r²SCAN, with Placzek's formula for a powder's areas at 532 nm and 300 K, off resonance", "program": "The DFT code, with our own scripts for the modes, their symmetries and their areas", "known_error": "In our tests on 40 insulators, half of 110 measured Raman lines were met within 1.4%, and nine in ten within 7%."}, "notes": ["Strongest means of largest area. Widths aren't calculated, and a narrow line may stand taller.", "Only a few kinds of bond are examined in naming a mode's motion, so it may also stretch others.", "Polar modes are given at their transverse frequencies, with only the Raman area that is scattered within about 15 cm⁻¹ of those. Their longitudinal and oblique waves scatter at other frequencies, and are left out of the lines, the total and the shares.", "Stability away from Γ wasn't calculated.", "The remaining notes are on the crystal's structure and ground state.", "With spin–orbit coupling a gap in r²SCAN+rVV10 is usually too narrow, so it needn't be nearer the real one than the gap without."], "caution": "Some of these results are doubtful; see the notes after them.", "structure": {"cell": {"a": 4.184, "c": 24.708}, "sites": [["Sn", "3a", 0, 0, 0], ["Ge", "3a", 0, 0, 0.1752], ["Te", "3a", 0, 0, 0.5974], ["Te", "3a", 0, 0, 0.7841]], "relaxed_in": "r²SCAN+rVV10", "starting_structure": "a calculated one from the Alexandria database"}, "values": {"lines_allowed_by_symmetry": 6, "strongest_line_cm-1": null, "strongest_line_percent_of_area": null, "strongest_line_efficiency_1e-9_per_cm_per_sr": null, "total_efficiency_1e-9_per_cm_per_sr": null, "lines": [{"frequency_cm-1": 48, "symmetry": "E", "area_percent_of_strongest": null, "kinetic_energy_and_motion": "Te 52%, Sn 24%, Ge 24%"}, {"frequency_cm-1": 68, "symmetry": "A1", "area_percent_of_strongest": null, "kinetic_energy_and_motion": "Te 64%, Sn 23%"}, {"frequency_cm-1": 119, "symmetry": "E", "area_percent_of_strongest": null, "kinetic_energy_and_motion": "Te 47%, Sn 45%; stretches Sn–Te"}, {"frequency_cm-1": 140, "symmetry": "E", "area_percent_of_strongest": null, "kinetic_energy_and_motion": "Ge 52%, Te 43%; stretches Ge–Te"}, {"frequency_cm-1": 152, "symmetry": "A1", "area_percent_of_strongest": null, "kinetic_energy_and_motion": "Te 49%, Sn 44%; stretches Sn–Te and Ge–Te"}, {"frequency_cm-1": 185, "symmetry": "A1", "area_percent_of_strongest": null, "kinetic_energy_and_motion": "Ge 65%, Te 29%; stretches Ge–Te"}], "optical_modes_by_where_symmetry_allows_them": {"Raman and infrared": "3A1 + 3E"}, "mean_electronic_permittivity": 19.24}, "ground_state": {"method": "r²SCAN+rVV10", "program": "dft", "energy_above_hull_meV_per_atom": 63, "magnetic_order": "none"}, "notes_on_the_results": {"notes": ["In r²SCAN+rVV10 the crystal has almost no gap, so any laser would be in resonance. So the lines' areas are unsettled, and nothing that rests on them counts as a value.", "Its lines under 50 cm⁻¹ aren't counted among the strongest, in the shares or in the efficiencies. They lie close to the laser's own line, and their areas go nearly as the inverse square of an unsure frequency. As calculated, and in percent of the strongest line above 50 cm⁻¹, the area is 256 at 48 cm⁻¹.", "By the unsettled areas, the line of largest area above 50 cm⁻¹, at 119 cm⁻¹ and of symmetry E, has an efficiency of 73972 × 10⁻⁹ per cm and steradian, and 28% of the area of all the transverse lines above 50 cm⁻¹. Together, they have 264512 × 10⁻⁹ per cm and steradian.", "The line at 152 cm⁻¹ is 85% as strong as the strongest, so a small error could make them change places.", "With a least direct gap of only 1.12 eV in r²SCAN+rVV10, the Raman strengths are rough, and in our test a gap of 1.2 eV gave ZnO the wrong strongest line. They grow fast as a gap narrows, so any error in the gap shows in them, and a laser of 2.33 eV that is near the real gap, or above it, gives other strengths, by resonance.", "Spin–orbit coupling, which this spectrum leaves out, closes the crystal's calculated gap, and if it closes the real one these values don't hold.", "The remaining notes are on the crystal's structure and ground state.", "Another structure of this formula, one from Alexandria in space group R-3m, lies 27 meV per atom below the crystal.", "In r²SCAN+rVV10, a gap as narrow as this crystal's is often half the real one, or less."]}, "run_times": {"this_property": ["r²SCAN+rVV10 finite-difference Γ-point phonons with their ground state (4 atoms, 242 k-points): 21 s on 16 vCPUs (AMD EPYC).", "r²SCAN DFPT permittivity and Born charges with their ground state (4 atoms, 242 k-points, 1,024-point k-mesh for the density and further k-points of its own for the field's response): 1.8 min on 4 vCPUs (AMD EPYC).", "r²SCAN DFPT Raman tensors and χ⁽²⁾ with their ground state (4 atoms, 6×6×6 k-mesh, 10×10×10 k-mesh for the density and further k-points of its own for the field's response): 7.0 min on 16 vCPUs (AMD EPYC).", "Together these used 2.1 vCPU-hours."]}}